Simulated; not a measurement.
{"formula": "VRhIr", "space_group": "Cmcm", "property": "Bader charges", "method": {"name": "r²SCAN, with Bader's analysis of the density", "program": "our DFT code", "known_error": "In our tests on over 100 crystals, our DFT code's and VASP's mean charges of an element differed by 0.01 e in the median, and by about 0.3 e at most, in perchlorates, where our DFT code's match a calculation with all the electrons."}, "notes": ["A Bader charge is not an oxidation state: in a salt it's usually smaller, and in an alloy it also counts how the atoms share the space.", "Our own script averages the atoms' charges, and gives any maximum of the density on a bond between two like atoms of a non-metal or metalloid to those atoms.", "Electrons between the atoms, as in an electride, count as an atom's unless the density has a maximum there.", "The values leave out spin–orbit coupling."], "structure": {"cell": {"a": 3.697, "b": 11.574, "c": 3.822}, "sites": [["V", "4c", 0, 0.0897, 0.25], ["Rh", "4c", 0, 0.7487, 0.25], ["Ir", "4c", 0, 0.4186, 0.25]], "relaxed_in": "r²SCAN", "starting_structure": "a calculated one from the Alexandria database"}, "values": {"mean_charges_e": {"V": 1.27, "Rh": -0.4, "Ir": -0.88}, "mean_basin_volumes_Å3": {"V": 9.0, "Rh": 14.4, "Ir": 17.5}}, "ground_state": {"method": "r²SCAN", "program": "our DFT code", "energy_above_hull_meV_per_atom": 65, "magnetic_order": "none"}, "run_times": {"this_property": ["Our DFT code, r²SCAN single point with Bader charges (6 atoms, 1,080 k-points): 23 s on 4 vCPUs (AMD EPYC)."]}}